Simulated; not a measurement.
{"formula": "YScO3", "space_group": "Pnma", "property": "doping limits", "method": {"name": "r²SCAN supercells of the charged native defects, at one k-point, corrected for their size, and set against HSE06's band edges", "program": "VASP 6.6.1, with our DFT code for the band edges and the permittivity, and pydefect 0.10.1 for the correction", "known_error": "Where two crystals' limits differed by 0.75 eV or more, the one with the lower value had reached the higher measured carrier density in 26 of 26 p-type pairs, mostly against three oxides, and 36 of 47 n-type ones, and in wide gaps the limits can be too hopeful by 0.7 eV or more."}, "notes": ["The limits are from vacancies of Y, Sc and O; interstitial Y, Sc and O; the antisites O on Y, O on Sc, Y on O and Sc on O. Net charges are in brackets, with any spin. With its electrons paired, each is taken at its usual charges, or, if it has none, at growing charges of both signs, up to one that is too great for it, and beyond 4 only as far as its ions' full charges lead. Unpaired electrons are tried where one of those states has a level for them. A listed state needn't be the defect's stable one anywhere in the gap, and at a high charge may include carriers that the host traps beside it. The supercell has 80 atoms, and its images lie 10.8 Å apart. There, at one mean-value k-point, away from Γ, VASP relaxed 98 defect structures with PBEsol, and then, with r²SCAN, each defect's best at each charge that it held. A relaxation stops, often at its first step in the second functional, once it is predicted to gain under 4 meV more in the first or 8 meV in the second, and that gain is counted. One that runs out of steps may have up to 50 meV left. The size correction (after Kumagai and Oba) uses a static permittivity of 21 to 34 by axis.", "A limit is the Fermi level at which the first of these native defects costs nothing, and says nothing of whether a dopant dissolves or is shallow.", "The remaining notes are on the crystal's structure and ground state.", "The gap in r²SCAN is typically 20 to 30% too narrow, by our tests."], "caution": "Some of these results are doubtful; see the notes after them.", "values": {"host_band_gap_eV": 6.33, "p_type_limit_above_valence_band_eV": null, "n_type_limit_below_conduction_band_eV": 0.69, "growth_for_these_limits": "the best for each doping"}, "structure": {"cell": {"a": 5.712, "b": 7.911, "c": 5.421}, "sites": [["Y", "4c", 0.0631, 0.25, 0.4803], ["Sc", "4a", 0, 0, 0], ["O", "4c", 0.4433, 0.25, 0.6292], ["O", "8d", 0.1939, 0.5677, 0.691]], "relaxed_in": "r²SCAN", "starting_structure": "a calculated one from the Materials Project"}, "ground_state": {"method": "r²SCAN", "program": "our DFT code", "energy_above_hull_meV_per_atom": 15, "magnetic_order": "none"}, "notes_on_the_results": {"notes": ["Aligned by the mean electrostatic potential, HSE06's valence-band top lies 0.71 eV below r²SCAN's, and its conduction-band bottom 0.54 eV above r²SCAN's, whose gap is 5.08 eV with the supercell's settings. The chemical potentials are bounded by the crystal's competing phases, calculated in our DFT code with r²SCAN at 0 K, and by O₂ at 1000 K and 1 bar, with free energies from CODATA and the NIST-JANAF tables. Any lower form of its own formula is ignored. These energies put the crystal 15 meV per atom above its competing phases of other formulas, which is within the functional's error, so it is taken as level with them, which narrows the chemical potentials' range or fixes them.", "p-type limit: not settled, since the atoms didn't settle around one form of Sc on O (5+), which might pin first. The structures that did settle put it at 0.71 eV or more, counted from the valence-band top into the gap. With the Fermi level at that value, the O vacancy (2+) costs nothing. This is with chemical potentials, counted from the elements at 0 K, of −8.04 eV for Y, −7.99 eV for Sc and −1.10 eV for O, in equilibrium with O₂ gas at 1000 K and 1 bar, solid Sc₂O₃ from the Materials Project and solid Y₃ScO₆ (structure by analogy).", "In that growth, with the Fermi level at the valence-band top, the formation energies, in the order in which the donors would pin it, are −1.41 eV for the O vacancy (2+), −1.03 eV for Sc on O (5+), −0.57 eV for Y on O (5+), −0.10 eV for interstitial Sc (3+), 1.84 eV for Sc on O (4+, spin 1/2), 1.77 eV for interstitial Y (3+), 3.22 eV for Y on O (4+, spin 1/2), 5.43 eV for Sc on O (3+), 1.83 eV for the O vacancy (+, spin 1/2), 4.25 eV for interstitial Sc (2+, spin 1/2), 6.98 eV for Y on O (3+), 4.70 eV for O on Y (2+, spin 1/2), 5.36 eV for O on Sc (2+, spin 3/2), 6.09 eV for interstitial Y (2+, spin 1/2), 9.61 eV for Sc on O (2+, spin 1/2), 5.30 eV for O on Y (+, spin 1), 11.10 eV for Y on O (2+, spin 1/2), 5.98 eV for O on Sc (+, spin 1), 14.00 eV for Sc on O (+, spin 1) and 15.77 eV for Y on O (+, spin 1). Around the O vacancy (2+), its 2 nearest Sc (at first 2.09 Å away) move about 0.25 Å outwards, and its nearest Y (at first 2.26 Å away) moves about 0.3 Å outwards.", "n-type limit: 0.69 eV, counted from the conduction-band bottom into the gap. With the Fermi level there, the Y vacancy (3−) costs nothing. This is with chemical potentials, counted from the elements at 0 K, of −0.05 eV for Y, 0.00 eV for Sc and −6.43 eV for O, in equilibrium with elemental Sc, solid Sc₂O₃ from the Materials Project and solid Y₃ScO₆ (structure by analogy). The limit depends on how stable solid Y₃ScO₆ really is, for which only a predicted structure was used.", "In that growth, with the Fermi level at the conduction-band bottom, the formation energies, in the order in which the acceptors would pin it, are −2.07 eV for the Y vacancy (3−), −1.37 eV for the Sc vacancy (3−), −1.08 eV for O on Sc (5−), −0.51 eV for O on Y (5−), 0.00 eV for interstitial O (2−), 2.64 eV for Sc on O (4−, spin 1/2), 2.69 eV for O on Y (4−, spin 1/2), 2.88 eV for O on Sc (4−, spin 1/2), 3.75 eV for Y on O (4−, spin 1/2), 3.22 eV for Sc on O (3−), 2.90 eV for the Y vacancy (2−, spin 1/2), 4.56 eV for Y on O (3−), 5.45 eV for O on Y (3−), 3.82 eV for Sc on O (2−, spin 1/2), 5.93 eV for O on Sc (3−), 4.61 eV for the Sc vacancy (2−, spin 1/2), 5.46 eV for Y on O (2−, spin 1/2), 4.19 eV for interstitial O (−, spin 1/2), 4.55 eV for Sc on O (−, spin 1), 9.70 eV for O on Y (2−, spin 1/2), 10.63 eV for O on Sc (2−, spin 1/2), 6.38 eV for Y on O (−), 14.35 eV for O on Y (−) and 15.66 eV for O on Sc (−). Around the Y vacancy (3−), its 6 nearest O (at first 2.22 to 2.54 Å away) move by 0.1 to 0.3 Å outwards.", "HSE06 often falls short in a gap this wide. DD-RSH-CAM, a hybrid whose exact exchange follows the crystal's screening in r²SCAN, puts the band edges 7.7 eV apart, by our DFT code and without spin–orbit coupling. In oxides that is often 0.5 eV or more too wide. With its edges in place of HSE06's, the same defects would give an n-type limit of 1.35 eV. In our tests on four oxides and nitrides, published n-type limits lay within about 0.2 eV of DD-RSH-CAM's, and three p-type ones between the two hybrids'.", "O on Y (3+) and O on Sc (3+) are left out, since each doesn't hold that charge here, and takes electrons from the valence band or from distant atoms. Whether a defect holds a charge was tested only in PBEsol or r²SCAN, so a state that is left out might be held with the Fermi level between r²SCAN's band edge and HSE06's. A hole or an electron in a wide orbital that is made of a band's own states is taken to move with that band's edge from r²SCAN to HSE06. The formation energies above include that change, which is 0.71 eV for the Sc vacancy (2−, spin 1/2)."]}, "run_times": {"this_property": ["Our DFT code, r²SCAN single point (20 atoms, 36 k-points): 6 s on 4 vCPUs (AMD EPYC).", "Our DFT code, HSE06 single point with band energies (20 atoms, 24 k-points, bands at 1 k-point): 37 s on 16 vCPUs (AMD EPYC).", "Our DFT code, r²SCAN single point with band energies (20 atoms, 90 k-points, bands at 4 k-points): 14 s on 4 vCPUs (AMD EPYC).", "Our DFT code, r²SCAN DFPT Γ-point phonons, permittivity and Born charges with their ground state (20 atoms, 36 k-points, further k-points of its own for the field's response): 38 s on 16 vCPUs (AMD EPYC).", "pydefect, finite-size charge corrections, 151 runs: 1 to 5 s each on 4 vCPUs, summing to 5.8 min.", "Our DFT code, r²SCAN DFPT permittivity and Born charges with their ground state (20 atoms, 36 k-points, further k-points of its own for the field's response): 10 s on 16 vCPUs (AMD EPYC).", "Our DFT code, RPA@r²SCAN dielectric matrix at one q-point with its ground state (20 atoms, 2 k-points, 1,022 empty bands, 150 eV screening cutoff): 17 s on 16 vCPUs (AMD EPYC).", "Our DFT code, DD-RSH-CAM single point (20 atoms, 24 k-points): 42 s on 16 vCPUs (AMD EPYC).", "Our DFT code, DD-RSH-CAM's screened stand-in single point with band energies (20 atoms, 24 k-points, bands at 1 k-point): 53 s on 16 vCPUs (AMD EPYC).", "Its runs, timed or not, include those on the perfect crystal, and any on an element, but not those behind its hull of competing phases."]}}